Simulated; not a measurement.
{"formula": "CsEuF3", "space_group": "Pm-3m", "property": "orbital make-up of the electronic states", "method": {"name": "r²SCAN, with Löwdin's projections of the states", "program": "our DFT code", "known_error": "In our tests on 61 crystals, our DFT code and VASP agreed within 0.05 eV on a centre and 1 point on a share nine times in ten, but another choice of orbitals often changes a share by 10 to 60% of itself, and typically moves a centre by 0.1 eV, or by 0.3 for an early metal's d and 0.7 for a metal's p."}, "notes": ["Our DFT code projects the states on free atoms' orbitals, made orthogonal by Löwdin's method, and our own script averages over energy, so counts and shares are approximate.", "A shell's centre is the mean energy of the middle 80% of its filled states, over all its element's atoms, and its marks are the means around their 10% and 90% points. Its count includes its share of the bonds, so a formally empty shell has one too.", "What a shell has below the lowest energy that is counted, as in the 2s bands of N, O and F, is left out, so its count can be short.", "Energies are from the Fermi level, and states are counted down to −12 eV, or −17 for Cs 5p. A shell may have gaps between its marks, so its centre is a mean and needn't be a level. Weight in a distant band can pull a mark far out, and the centre too.", "Densities of states are of both spins, and are converged to about 5%, except beside narrow peaks and in dips. Those at the Fermi level are averaged over about 0.1 eV, so beside a steep edge they take in its tail.", "The empty d shell of Cs isn't projected on, though those of Ca, Sr and Ba are. So the other atoms' figures take in part of that weight, and can read up to about a fifth higher than they would beside one of those three.", "The rest of the states lies in shells that aren't named, such as most elements' outer s, or in no orbital, as between the atoms. Most metals' empty p shells aren't projected on, so their neighbours' counts and shares take in part of that weight.", "The d shell of Eu is wide enough to take in part of the neighbours' states, so its weight in the filled states and at the Fermi level can be too high.", "These states are calculated without spin–orbit coupling, which would split Cs 5p and Eu 4f.", "The remaining notes are on the crystal's structure and ground state.", "r²SCAN can make the volume of a compound of divalent Eu 5% too small.", "r²SCAN can choose the wrong magnetic order in a metal."], "caution": "The crystal's structure or ground state is in some doubt; see the notes after the results.", "values": {"filled_shells": {"Cs 5p": {"electrons_per_atom": 5.9, "centre_eV": -11.92, "lower_mark_eV": -12.1, "upper_mark_eV": -11.6}, "Eu 5d": {"electrons_per_atom": 0.7, "centre_eV": -8.0, "lower_mark_eV": -9.8, "upper_mark_eV": -7.6}, "Eu 4f": {"electrons_per_atom": 7.0, "centre_eV": -0.16, "lower_mark_eV": -0.2, "upper_mark_eV": -0.1}, "F 2p": {"electrons_per_atom": 5.6, "centre_eV": -7.64, "lower_mark_eV": -8.2, "upper_mark_eV": -7.3}}, "states_at_the_fermi_level_per_eV_per_atom": null, "mean_states_per_eV_per_atom_in_ranges_from_the_fermi_level": {"−1.5 to 0 eV": 0.93, "−0.3 to 0 eV": 4.67, "0 to 0.3 eV": 0.024, "0 to 1.5 eV": 0.086}, "shares_at_the_fermi_level_percent": {"Eu 4f": 97, "F 2p": 1, "the rest": 1}, "states_at_the_fermi_level_per_eV_per_atom_of_its_element": null}, "structure": {"cell": {"a": 4.778}, "sites": [["Cs", "1a", 0, 0, 0], ["Eu", "1b", 0.5, 0.5, 0.5], ["F", "3c", 0, 0.5, 0.5]], "relaxed_in": "r²SCAN", "starting_structure": "a calculated one from the Materials Project"}, "ground_state": {"method": "r²SCAN", "program": "our DFT code", "energy_above_hull_meV_per_atom": 19, "magnetic_order": "ferromagnetic", "kind_of_order_is_decided_in_this_method": false}, "notes_on_the_results": {"notes": ["No value is given for the states at the Fermi level, since the states vary too steeply with energy there for an average to describe them.", "Within 1.5 eV of the Fermi level the density of states, per eV and atom and averaged over about 0.1 eV, is highest (5.98) at −0.15 eV. It stays above half of that from −0.28 to −0.03 eV. Unaveraged, it is under 0.002, as in a gap or a very light band, from about −7.08 to −0.23 eV.", "The remaining notes are on the crystal's structure and ground state.", "The magnetic order is undecided, since the lowest states are too close to rank with confidence.", "r²SCAN puts europium's filled 4f states too high, which often closes a gap, and then makes its magnetic order unreliable. In that functional the crystal's electrons nearly fill whole bands, so the real one may well be a semiconductor."]}, "run_times": {"this_property": ["Our DFT code, r²SCAN single point with density of states (5 atoms, 8×8×8 k-mesh, 14×14×14 k-mesh for the density of states, spin-polarised): 27 s on 4 vCPUs (AMD EPYC)."]}}